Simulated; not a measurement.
{"formula": "Li2V2O3(PO4)2", "space_group": "P2_12_12", "property": "spin–orbit splittings at the band edges", "method": {"name": "r²SCAN with spin–orbit coupling", "program": "dft", "known_error": "In our tests on 11 semiconductors with no atom heavier than tellurium, r²SCAN's split-off energies were typically 5% under the measured ones (in Carrier and Wei, arXiv:cond-mat/0403409), while its gaps are usually too narrow, and its spin splittings have had only one test against measurement (Sakano et al., arXiv:1205.3005)."}, "notes": ["The bands, and so the gap, were made self-consistent with spin–orbit coupling, with no atom moved.", "Coordinates of k are in the reciprocal axes of the conventional cell.", "The remaining notes are on the crystal's structure and ground state.", "In our tests on thirteen oxides of pentavalent V, the gap in r²SCAN was from 13% narrower than the measured one to 30% wider, and more often wider."], "structure": {"cell": {"a": 7.829, "b": 10.594, "c": 5.285}, "sites": [["Li", "4c", 0.1092, 0.1229, 0.0501], ["V", "4c", 0.1979, 0.9524, 0.478], ["P", "4c", 0.0527, 0.6862, 0.6751], ["O", "2a", 0, 0, 0.3064], ["O", "4c", 0.0079, 0.2627, 0.9202], ["O", "4c", 0.0849, 0.3875, 0.5244], ["O", "4c", 0.1115, 0.791, 0.4876], ["O", "4c", 0.179, 0.0052, 0.7563], ["O", "4c", 0.2077, 0.5959, 0.71]], "relaxed_in": "r²SCAN", "starting_structure": "a calculated one from the Alexandria database"}, "values": {"r²SCAN_gap_without_the_coupling_eV": 2.09, "r²SCAN_gap_with_the_coupling_eV": 2.09, "valence_top_at": "zone-boundary point k = (0, 0, 0.5)", "conduction_bottom_at": "Γ", "valence_spin_splitting_meV": 0, "valence_spin_splitting_coefficient_α_eV_Å": "under 0.05", "conduction_spin_splitting_meV": 0, "conduction_spin_splitting_coefficient_α_eV_Å": "under 0.05"}, "ground_state": {"method": "r²SCAN", "program": "dft", "energy_above_hull_meV_per_atom": 40, "magnetic_order": "none"}, "notes_on_the_results": {"notes": ["Without the coupling, neither edge is a threefold level that lies clear of the other bands, so no split-off energy is given.", "Spins at the valence edge: the band's two branches lie within 1 meV of each other. Near the zone-boundary point k = (0, 0, 0.5) they have no splitting that is linear in k, or one with a coefficient under 0.05 eV Å. The fit gives about 0.021, which is too small to be resolved here.", "Spins at the conduction edge: the band's two branches lie within 1 meV of each other. Near Γ they have no splitting that is linear in k, or one with a coefficient under 0.05 eV Å. The fit gives about 0.007, which is too small to be resolved here."]}, "run_times": {"this_property": ["r²SCAN+SOC single point with band energies (34 atoms, 24 k-points, with a search for the band edges over many further k-points): 2.7 min on 16 vCPUs (Intel Xeon)."]}}